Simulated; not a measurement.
{"material": "amorphous SiO₂/largely crystalline HfO₂ with an oxide layer of 75% Ag and 25% C", "family": "dipole layers between amorphous silica and largely crystalline hafnia", "design": {"dopant": "C", "codopant": "Ag", "share": 75}, "added_cations_1e14_per_cm2": {"Ag": 5.44, "C": 1.81}, "method": "Learned potentials made this structure. NEP89 quenched the two films, and PET-MAD relaxed them, and then, with every mass set to 25 u, melted the middle of the stack at 5000 K, held it at 3200 K for 4.5 ps, cooled it to 1400 K in 9 ps and then to 100 K, and relaxed it. r²SCAN at 500 eV (PAW, Γ point, dipole correction) then relaxed it for up to 12 steps, towards 0.12 eV/Å. Atoms tagged 0 stayed where the potentials put them, and those tagged 2 moved as one body. The undoped stacks' and crystalline oxides' values were calculated beforehand in the DFT code, with the same PAW files. A threshold shift is the vacuum step of a blank, which is the same stack with a layer of HfO₂, less this stack's. In trials with C alone, no chain of bonds joined the silica to the hafnia in 12 of 16 cells. The shift of such a cell is that of two separate faces with the oxide between them, and not of a bonded gate stack. About half of the carbon was free CO₂.", "check_against_measurements": "This method missed its check: for six elements, differences between mean shifts were 0.32 V off, where 0.25 was allowed and predicting no change gives 0.44. That supports a large change's direction, and not its size. The other quantities are unchecked. No measured shift was compared for Ag. No measured shift was compared for C.", "limits": "There is no silicon channel, gate metal or fixed charge, and the layer was put at the interface by hand. The potentials have no explicit long-range electrostatics. PET-MAD's energies favour large dipoles more than r²SCAN's do, so it probably exaggerates differences between layers. The slab's free faces can set its gap. The melt's height is fixed by an assumed volume for each oxide, which the added thickness mostly repeats.", "note": "This is one small glass. Its step scatters from glass to glass by 0.6 to 1.2 V, depending on the layer, so only the mean of many is a prediction. A state's shares are as the DFT code divides it among the atoms, and another division would give other shares.", "zero_of_the_shifts": "The blank only adds HfO₂ to HfO₂, which should shift nothing, yet its vacuum step lies 0.26 ± 0.05 V from that of the stack with no layer, for an unknown cause. So the zero of these shifts is unsure by about that much, and those from the blank were mostly more negative than the measured ones.", "threshold_shift_of_all_cells_V": {"mean": -0.906, "standard_error": 0.093, "cells": 125, "mean_from_the_stack_with_no_layer": -0.631}, "r2SCAN": {"vacuum_step_hafnia_less_silica_eV": -2.104, "slab_gap_eV": 1.901, "highest_filled_state_shares": {"O": 0.75, "Si": 0.04, "Hf": 0.0, "Ag": 0.21, "C": 0.0}, "lowest_empty_state_shares": {"O": 0.41, "Si": 0.02, "Hf": 0.11, "Ag": 0.45, "C": 0.0}, "threshold_shift_V": 0.482, "largest_force_left_eV_per_angstrom": 0.088, "dopants": {"Ag": {"effective_coordination_number": 2.76, "oxygen_bond_angstrom": 2.254, "share_of_its_oxygens_on_Si": 0.53, "share_of_its_oxygens_on_Hf": 0.53}, "C": {"effective_coordination_number": 2.4, "oxygen_bond_angstrom": 1.219, "share_of_its_oxygens_on_Si": 0.0, "share_of_its_oxygens_on_Hf": 0.4}}, "Si_O_Si_bridges": 42, "oxygens_on_one_Si": 13, "O_O_bonds": 0}, "structure_from_the_learned_potentials": {"cell_angstrom": [10.5, 10.5, 29.0], "elements": "O Si O Si O O O Si Si Si Si O O O O O O O Si O O O O O O O O Si Si O O O Si Si Si Si O O O O O Si O Si Si O O Si O O O Si Si Si O O Si O O O O O O O O O O Si Si O O Si O O O O Hf O Hf O Hf O O O O O O O Hf O O O O Hf O Hf Hf Hf Hf Hf O O O O O O O O Hf Hf O O O O O O O O Hf Hf O O Hf O Hf O O Hf O Hf O Hf O O Hf O Hf O Hf Hf O Hf O O O Ag Ag O O C Ag O O Ag O O Ag C Ag", "tags": "111000110111011110001100110111010010110011110001111000000001000001000001122112111111121221121221221122221211112111222112122222222112112122121122111111111111111", "positions_angstrom": [[7.645, 2.71, 10.02], [10.158, 4.332, 12.795], [6.838, 2.822, 14.199], [8.991, 2.382, 6.39], [5.299, 9.043, 7.289], [9.316, 6.219, 5.304], [1.034, 3.592, 12.271], [7.034, 6.619, 15.688], [4.609, 7.704, 7.872], [2.778, 0.857, 16.601], [7.607, 4.19, 14.094], [1.921, 9.837, 10.065], [9.418, 9.768, 7.651], [10.392, 2.618, 10.127], [7.094, 5.738, 10.075], [2.559, 7.366, 10.872], [4.07, 5.428, 9.641], [3.86, 3.095, 8.177], [1.38, 1.75, 6.749], [6.755, 5.609, 5.296], [5.003, 7.955, 18.203], [4.694, 7.893, 9.463], [10.026, 8.776, 5.303], [5.055, 3.831, 6.037], [7.009, 5.191, 12.881], [8.771, 0.41, 9.859], [8.08, 2.36, 7.744], [4.048, 6.816, 10.47], [9.036, 3.498, 10.303], [7.85, 7.458, 11.916], [10.437, 7.407, 7.501], [6.225, 5.741, 17.592], [5.292, 5.45, 5.97], [2.692, 6.386, 6.321], [2.524, 0.699, 9.449], [8.342, 5.941, 8.929], [5.151, 6.627, 11.702], [9.433, 4.96, 9.623], [0.071, 2.704, 6.662], [8.96, 0.892, 5.685], [1.977, 4.122, 9.787], [1.341, 2.989, 10.749], [8.946, 3.854, 11.86], [1.327, 8.512, 10.75], [9.948, 10.167, 6.153], [8.339, 5.241, 7.489], [8.464, 3.611, 5.471], [7.792, 1.353, 9.046], [0.664, 8.615, 12.208], [2.531, 9.881, 15.937], [10.374, 5.926, 12.789], [4.161, 2.634, 6.655], [5.199, 0.071, 7.804], [8.218, 5.172, 5.87], [0.951, 0.298, 6.15], [2.693, 2.35, 5.983], [10.4, 7.28, 5.871], [2.547, 5.174, 7.414], [3.906, 0.121, 8.782], [0.014, 8.205, 9.821], [8.208, 7.57, 8.77], [5.4, 6.366, 7.337], [3.919, 6.022, 5.286], [6.625, 0.3, 8.511], [1.715, 1.569, 8.312], [2.414, 1.747, 10.719], [4.995, 1.237, 6.678], [9.597, 8.398, 8.501], [3.162, 4.442, 8.742], [3.12, 7.67, 7.215], [1.366, 6.71, 5.469], [6.827, 6.207, 11.621], [8.046, 7.428, 14.609], [1.832, 9.748, 23.709], [1.833, 6.25, 23.714], [5.354, 9.929, 13.72], [9.735, 4.6, 19.51], [1.83, 2.747, 23.71], [9.005, 8.773, 15.91], [0.99, 4.568, 18.375], [1.252, 1.066, 19.492], [2.79, 10.156, 19.666], [9.977, 1.197, 13.656], [5.979, 6.158, 20.115], [9.498, 0.286, 15.662], [4.237, 4.5, 21.7], [8.178, 9.0, 19.171], [9.486, 4.505, 21.699], [2.983, 7.998, 23.285], [10.392, 8.377, 17.442], [0.255, 9.818, 20.045], [9.49, 7.997, 21.7], [8.617, 6.39, 19.128], [2.979, 0.998, 23.282], [6.758, 1.0, 21.896], [4.248, 6.427, 17.093], [0.397, 9.748, 22.18], [5.648, 6.249, 22.184], [1.671, 8.15, 16.248], [3.628, 8.289, 19.666], [9.483, 1.004, 21.697], [1.512, 4.5, 21.895], [9.523, 9.752, 23.648], [9.521, 2.752, 23.65], [0.354, 6.281, 20.143], [9.525, 6.249, 23.656], [5.454, 6.924, 15.471], [2.592, 7.654, 17.941], [9.614, 7.7, 13.058], [6.167, 4.431, 19.114], [6.762, 4.501, 21.894], [8.022, 3.777, 18.933], [5.357, 9.734, 20.055], [2.914, 2.08, 15.536], [4.233, 0.999, 21.7], [7.084, 6.249, 23.713], [4.274, 9.75, 23.658], [4.039, 4.648, 18.245], [4.414, 1.008, 19.521], [8.228, 1.0, 23.282], [8.927, 9.694, 13.856], [4.274, 6.247, 23.653], [8.233, 7.999, 23.284], [1.517, 7.999, 21.894], [2.979, 4.497, 23.284], [7.081, 2.751, 23.711], [6.764, 7.998, 21.896], [5.644, 2.751, 22.184], [7.083, 9.748, 23.71], [9.929, 8.027, 19.437], [2.808, 6.61, 15.61], [5.645, 9.748, 22.185], [2.821, 2.404, 19.742], [1.408, 1.134, 17.528], [0.394, 2.75, 22.181], [5.605, 2.633, 19.961], [8.231, 4.5, 23.283], [1.508, 0.999, 21.893], [2.572, 4.573, 19.663], [0.396, 6.25, 22.184], [0.16, 2.73, 20.079], [6.907, 7.498, 18.841], [4.239, 8.005, 21.703], [4.271, 2.749, 23.652], [3.081, 6.387, 20.09], [7.951, 9.368, 10.931], [4.885, 2.589, 14.873], [7.609, 7.64, 16.902], [9.333, 4.022, 14.204], [9.503, 0.3, 14.308], [2.038, 3.758, 16.62], [0.073, 7.968, 14.934], [7.424, 5.078, 15.459], [8.069, 0.581, 19.884], [4.112, 0.872, 17.559], [6.726, 9.952, 15.587], [10.233, 2.55, 15.767], [6.042, 9.941, 14.643], [3.933, 6.476, 13.666]]}, "structure_after_r2SCAN": {"cell_angstrom": [10.5, 10.5, 29.0], "elements": "O Si O Si O O O Si Si Si Si O O O O O O O Si O O O O O O O O Si Si O O O Si Si Si Si O O O O O Si O Si Si O O Si O O O Si Si Si O O Si O O O O O O O O O O Si Si O O Si O O O O Hf O Hf O Hf O O O O O O O Hf O O O O Hf O Hf Hf Hf Hf Hf O O O O O O O O Hf Hf O O O O O O O O Hf Hf O O Hf O Hf O O Hf O Hf O Hf O O Hf O Hf O Hf Hf O Hf O O O Ag Ag O O C Ag O O Ag O O Ag C Ag", "tags": "111000110111011110001100110111010010110011110001111000000001000001000001122112111111121221121221221122221211112111222112122222222112112122121122111111111111111", "positions_angstrom": [[7.645, 2.714, 10.022], [10.153, 4.432, 12.751], [6.929, 2.996, 14.359], [8.991, 2.382, 6.39], [5.299, 9.043, 7.289], [9.316, 6.219, 5.304], [1.03, 3.657, 12.248], [7.204, 6.852, 15.91], [4.609, 7.704, 7.872], [2.944, 1.226, 16.608], [7.704, 4.362, 14.199], [1.917, 9.845, 10.045], [9.418, 9.768, 7.651], [10.379, 2.618, 10.14], [7.133, 5.763, 10.124], [2.573, 7.382, 10.869], [4.071, 5.414, 9.668], [3.86, 3.095, 8.177], [1.38, 1.75, 6.749], [6.755, 5.609, 5.296], [5.252, 8.408, 18.225], [4.703, 7.879, 9.462], [10.026, 8.776, 5.303], [5.055, 3.831, 6.037], [7.055, 5.284, 12.948], [8.786, 0.426, 9.842], [8.08, 2.36, 7.744], [4.059, 6.814, 10.48], [9.032, 3.512, 10.293], [7.874, 7.521, 11.982], [10.437, 7.407, 7.501], [6.535, 6.209, 17.535], [5.292, 5.45, 5.97], [2.692, 6.386, 6.321], [2.525, 0.707, 9.446], [8.342, 5.941, 8.929], [5.186, 6.654, 11.703], [9.448, 4.961, 9.596], [0.071, 2.704, 6.662], [8.96, 0.892, 5.685], [1.96, 4.124, 9.766], [1.331, 3.0, 10.734], [8.94, 3.936, 11.833], [1.337, 8.524, 10.739], [9.948, 10.167, 6.153], [8.339, 5.241, 7.489], [8.464, 3.611, 5.471], [7.789, 1.359, 9.043], [0.7, 8.689, 12.2], [2.72, 10.284, 15.879], [10.393, 6.019, 12.754], [4.161, 2.634, 6.655], [5.199, 0.071, 7.804], [8.218, 5.172, 5.87], [0.951, 0.298, 6.15], [2.693, 2.35, 5.983], [10.4, 7.28, 5.871], [2.547, 5.174, 7.414], [3.906, 0.121, 8.782], [0.017, 8.202, 9.823], [8.208, 7.57, 8.77], [5.4, 6.366, 7.337], [3.919, 6.022, 5.286], [6.625, 0.3, 8.511], [1.715, 1.569, 8.312], [2.405, 1.759, 10.717], [4.995, 1.237, 6.678], [9.597, 8.398, 8.501], [3.162, 4.442, 8.742], [3.12, 7.67, 7.215], [1.366, 6.71, 5.469], [6.869, 6.261, 11.659], [8.264, 7.59, 14.751], [2.078, 10.266, 23.695], [2.078, 6.768, 23.7], [5.666, 10.422, 13.903], [10.004, 5.125, 19.507], [2.076, 3.266, 23.696], [9.206, 9.076, 15.861], [1.296, 5.098, 18.426], [1.496, 1.563, 19.509], [3.046, 10.677, 19.719], [10.137, 1.233, 13.274], [6.225, 6.653, 20.099], [9.886, 0.518, 15.395], [4.483, 5.019, 21.686], [8.431, 9.565, 19.226], [9.732, 5.024, 21.685], [3.228, 8.517, 23.271], [10.609, 8.791, 17.417], [0.512, 10.319, 20.042], [9.736, 8.516, 21.686], [8.836, 6.921, 19.168], [3.225, 1.517, 23.268], [7.003, 1.519, 21.883], [4.444, 6.899, 17.125], [0.642, 10.266, 22.166], [5.893, 6.768, 22.17], [1.847, 8.548, 16.211], [3.862, 8.802, 19.644], [9.729, 1.523, 21.683], [1.758, 5.019, 21.881], [9.769, 10.27, 23.634], [9.767, 3.271, 23.636], [0.585, 6.818, 20.137], [9.77, 6.768, 23.642], [5.659, 7.29, 15.529], [2.833, 8.203, 17.918], [9.662, 7.794, 13.09], [6.452, 4.934, 19.105], [7.007, 5.02, 21.88], [8.3, 4.268, 18.961], [5.616, 10.242, 20.028], [2.963, 2.463, 15.528], [4.479, 1.518, 21.686], [7.33, 6.768, 23.699], [4.52, 10.269, 23.644], [4.341, 5.133, 18.278], [4.66, 1.512, 19.491], [8.474, 1.519, 23.268], [8.998, 9.842, 13.779], [4.52, 6.766, 23.639], [8.479, 8.517, 23.27], [1.762, 8.518, 21.88], [3.225, 5.016, 23.27], [7.326, 3.27, 23.697], [7.01, 8.517, 21.882], [5.889, 3.269, 22.17], [7.328, 10.267, 23.696], [10.168, 8.552, 19.424], [2.991, 6.979, 15.668], [5.89, 10.267, 22.171], [3.084, 2.892, 19.72], [1.625, 1.487, 17.569], [0.64, 3.269, 22.167], [5.864, 3.14, 19.942], [8.477, 5.019, 23.269], [1.754, 1.518, 21.879], [2.876, 5.062, 19.697], [0.642, 6.769, 22.17], [0.422, 3.253, 20.075], [7.162, 8.078, 18.899], [4.484, 8.524, 21.689], [4.516, 3.268, 23.638], [3.319, 6.905, 20.07], [7.999, 9.403, 10.956], [4.944, 2.92, 14.858], [7.797, 8.102, 16.964], [9.401, 4.121, 14.188], [9.701, 0.433, 14.079], [2.198, 4.214, 16.648], [0.268, 8.21, 14.914], [7.56, 5.308, 15.522], [8.363, 1.28, 19.764], [4.301, 1.305, 17.525], [7.091, 10.452, 15.737], [11.259, 2.606, 14.832], [6.38, 10.446, 14.806], [4.214, 6.693, 13.756]]}, "run_times": ["melt and quench of 2 cells with the learned potential PET-MAD, 64 runs (159 atoms): 2,135 to 7,452 s each on 4 vCPUs (AMD EPYC, Intel Xeon).", "r²SCAN relaxation, 126 runs (159 atoms): 114 to 886 s each on 16 vCPUs (AMD EPYC, Intel Xeon).", "HSE06 single point, 4 runs (159 atoms): 567 to 666 s each on 16 vCPUs (AMD EPYC, Intel Xeon)."]}